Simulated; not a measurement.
{"formula": "LiCrGe2O6", "space_group": "C2/c", "property": "magnetic ordering temperature, exchange couplings and magnons", "method": {"name": "r²SCAN+U (U = 1 eV on Cr) fit to collinear orders' energies, with a classical Monte Carlo", "program": "The DFT code and UppASD 6.0.2", "known_error": "On oxides and fluorides with a U it was mostly too low, and came within a quarter of the measured ordering temperature for 7 of 9 in our first test but only 1 of 11 in a second, where it gave 0.1 to 2 times the measured one, and it was far too high for a ferromagnetic iodide."}, "notes": ["These values belong to the calculated collinear order, which may well not be the real one, and another order would have others.", "The couplings are from the energies of collinear orders, with the relaxed crystal held. 15 runs were made, in cells of up to 40 atoms. The k-meshes have 24 to 45 points.", "The Curie–Weiss temperature is much rougher than an ordering temperature, and can have the wrong sign where couplings compete.", "A coupling's neighbours are the number of such pairs that an atom of its first site has, on average.", "With the same couplings, quantum spins S would have mean-field and Curie–Weiss temperatures (S + 1)/S times as large as these classical ones.", "With a U the couplings and magnons may still be too strong. Classical spins order too low, which can hide that in the temperature.", "The remaining notes are on the crystal's structure and ground state.", "A real form can lie above another if it is made at high pressure or temperature. DFT can also misrank two forms, as r²SCAN puts rutile above anatase, and hcp Co above bcc.", "In our tests on oxides, the gap in r²SCAN with a U missed measured ones by 0.5 eV on average, and was about as often too wide as too narrow.", "r²SCAN+U can choose the wrong magnetic order, or give one to a crystal that really has none."], "caution": "Some of these results are doubtful; see the notes after them.", "structure": {"cell": {"a": 10.106, "b": 8.607, "c": 5.497, "beta": 111.09}, "sites": [["Li", "4e", 0, 0.2251, 0.25], ["Cr", "4e", 0, 0.5859, 0.25], ["Ge", "8f", 0.2092, 0.0953, 0.7497], ["O", "8f", 0.1039, 0.4094, 0.1415], ["O", "8f", 0.138, 0.0282, 0.4248], ["O", "8f", 0.1414, 0.2802, 0.7077]], "relaxed_in": "r²SCAN+U (U = 1 eV on Cr)", "starting_structure": "a calculated one from the Materials Project"}, "values": {"curie_temperature_K": 11, "mean_field_temperature_K": 22, "curie_weiss_temperature_K": 22, "model_keeps_the_order": true, "magnon_bandwidth_meV": 7.1, "spin_wave_stiffness_meV_Å2": 7.8, "exchange_stiffness_pJ_per_m": 0.08, "mean_spins_with_what_they_induce_μB": {"Cr": 3.0}, "chief_couplings": [{"pair": "Cr–Cr", "distance_Å": 3.12, "neighbours": 2, "J_meV": 2.33}, {"pair": "Cr–Cr", "distance_Å": 5.57, "neighbours": 2, "J_meV": 0.12}, {"pair": "Cr–Cr", "distance_Å": 6.64, "neighbours": 4, "J_meV": 0.17}]}, "measured": ["Measured on LiCrGe2O6 (P21/c): Curie-Weiss temperature -6.5 K."], "ground_state": {"method": "r²SCAN+U", "program": "dft", "energy_above_hull_meV_per_atom": 43, "magnetic_order": "ferromagnetic", "kind_of_order_is_decided_in_this_method": false}, "notes_on_the_results": {"notes": ["They are fitted to E = −Σ J e·e over pairs of unit vectors, so a positive J favours parallel spins. There are 6 couplings, out to 7.4 Å, which take in those of longer bonds. Of the couplings, 3 are too small to tell from none, and taken as none. The fit misses the energies by 0.14 meV per spin, where those energies span 5.3 meV per spin. So large a misfit could hide weak couplings that matter, so the results are rough.", "All of one atom's couplings add up to: Cr +5.59 meV.", "In the model this order is stable against every small turn, so no spiral, canting or other order lies lower.", "The magnons are from linear spin-wave theory without anisotropy. Their stiffness is the geometric mean of three principal values that run from 5.7 to 13 meV Å².", "The remaining notes are on the crystal's structure and ground state.", "Another structure of this formula, a measured one (COD 2016855) in space group P2_1/c, lies 14 meV per atom below the crystal.", "The magnetic order is undecided, since the lowest states are too close to rank with confidence.", "The gap depends on the order: in r²SCAN+U and on the same k-points, another state, with opposed spins and no net moment, has a gap that is 0.12 eV wider."]}, "run_times": {"this_property": ["r²SCAN+U single point, 2 runs (20 atoms, 45 k-points, spin-polarised): 25 to 37 s each on 4 vCPUs (AMD EPYC).", "r²SCAN+U single point, 13 runs (40 atoms, spin-polarised): from 8 s to 21 s (both of those: 24 k-points) on 16 vCPUs (AMD EPYC), summing to 3.0 min.", "UppASD, classical Heisenberg Monte Carlo temperature scan with the model's ground state and spin waves (2 spins and 8 couplings per cell, supercells of some thousands of spins): 14 s on 16 vCPUs (Intel Xeon).", "Together these used 56 vCPU-minutes."]}}